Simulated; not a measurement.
{"formula": "(HBr)2(HI)", "space_group": "Cmc2_1", "property": "band gap", "method": {"name": "HSE06, without phonons or spin–orbit coupling, but for the values that name the coupling", "program": "dft", "known_error": "In our tests on crystals of molecules or rare-gas atoms, HSE06's gap was 2 to 4.6 eV narrower than our G₀W₀'s and 3.8 narrower than one measured band gap, though 0.3 above one edge of absorption."}, "notes": ["The change that spin–orbit coupling makes to the gap is from HSE06 made self-consistent with it.", "Coordinates of k are in the reciprocal axes of the conventional cell."], "structure": {"cell": {"a": 18.532, "b": 5.556, "c": 5.594}, "sites": [["H", "4a", 0, 0.0501, 0], ["H", "8b", 0.172, 0.4343, 0.1093], ["I", "4a", 0, 0.2689, 0.7976], ["Br", "8b", 0.171, 0.2502, 0.2913]], "relaxed_in": "r²SCAN+rVV10", "starting_structure": "a calculated one from the Alexandria database"}, "values": {"band_gap_eV": 4.62, "gap_type": "indirect", "valence_top_at": "zone-boundary point k = (0.5, 0.5, 0.5)", "conduction_bottom_at": "zone-boundary point k = (1, 0, 0)", "least_direct_gap_eV": 4.76, "least_direct_gap_at": "Γ", "band_gap_with_spin_orbit_eV": 4.45, "gap_type_with_spin_orbit": "indirect, but nearly direct", "least_direct_gap_with_spin_orbit_eV": 4.47}, "ground_state": {"method": "r²SCAN+rVV10", "program": "dft", "energy_above_hull_meV_per_atom": 10, "band_gap_eV": 3.95, "band_gap_with_spin_orbit_eV": 3.79, "magnetic_order": "none"}, "run_times": {"this_property": ["HSE06 single point with band energies, 2 runs (12 atoms, bands at 4 k-points): 10 s (15 k-points) and 19 s (36 k-points) on 16 vCPUs (Intel Xeon).", "HSE06+SOC single point with band energies (12 atoms, 15 k-points, bands at 4 k-points): 1.7 min on 16 vCPUs (Intel Xeon).", "Together these used 35 vCPU-minutes."]}}